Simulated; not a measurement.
{"formula": "GdRh2Si2", "space_group": "I4/mmm", "property": "relaxed structure and ground state", "method": {"name": "r²SCAN0", "program": "dft", "in_general": "The crystal is relaxed with density functional theory in a plane-wave PAW code, using r²SCAN0, a hybrid of r²SCAN with a quarter of exact exchange, with spin. DFT starts from a learned potential's guess (PET-MAD or PET-OMat) where that lies near the starting structure, and from the starting structure too where the guess goes far. A few collinear magnetic orders are tried wherever a moment survives, and the relaxation keeps the starting symmetry unless such an order lowers it. All this is at 0 K, for perfectly ordered crystals, without zero-point energy, spin–orbit coupling, a Hubbard U or long-range dispersion forces. Here r²SCAN relaxes each crystal first and searches its magnetic orders. r²SCAN0 then relaxes it again on a coarser k-mesh, and its energy is corrected to the usual mesh by the change that r²SCAN shows between the two. In HSE06, where we tested it, that leaves an error of about 2 meV per atom in an insulator, and up to 20 in a metal. Where both functionals give a crystal no moments and a gap of over 0.15 eV, and r²SCAN shows that the coarser mesh displaces its structure, that is corrected in the same way."}, "notes": ["r²SCAN0 began from r²SCAN's result, and ran on a coarser k-mesh. Its energy is corrected to the usual mesh by the change that r²SCAN shows between the two, which in a metal leaves it uncertain by 5 to 20 meV per atom."], "values": {"volume_Å3_per_atom": 16.16, "density_g_per_cm3": 8.61, "formation_energy_eV_per_atom": -1.383, "band_gap_eV": 0.0, "magnetic_order": "antiferromagnetic", "net_spin_moment_μB_per_formula_unit": 0.0, "largest_atomic_spin_moment_μB": 7.2}, "structure": {"cell": {"a": 4.029, "c": 9.954}, "sites": [["Gd", "2a", 0, 0, 0], ["Rh", "4d", 0, 0.5, 0.25], ["Si", "4e", 0, 0, 0.375]], "relaxed_in": "r²SCAN0", "starting_structure": "a calculated one from the Materials Project", "before_relaxation": {"space_group": "I4/mmm", "cell": {"a": 4.054, "c": 10.013}, "sites": [["Gd", "2a", 0, 0, 0], ["Rh", "4d", 0, 0.5, 0.25], ["Si", "4e", 0, 0, 0.3769]]}}, "notes_on_the_results": {"notes": ["Relaxed GdRh₂Si₂: space group I4/mmm, 5 atoms in the primitive cell, 16.16 Å³ per atom, 8.61 g/cm³", "Neighbours: Gd has 8 Si at 3.11 Å and 8 Rh at 3.20 Å. Rh has 4 Si at 2.37 Å, 4 Rh at 2.85 Å and 4 Gd at 3.20 Å. Si has 4 Rh at 2.37 Å, 1 Si at 2.49 Å and 4 Gd at 3.11 Å.", "Formation energy: −1.383 eV per atom, from hcp Gd (space group P6_3/mmc, antiferromagnetic in the lowest state that our search found in r²SCAN0, unlike the real metal), fcc Rh (space group Fm-3m) and Si (space group Fd-3m).", "Magnetism: undecided, since r²SCAN0 can't rank its best parallel and opposed orders. The results here are for the one that is antiferromagnetic, with no net moment. Spins are parallel out to 5.70 Å, and opposed in all of the Gd–Gd pairs at 5.74 Å and in none at 8.06 Å. The spins form alternating (001) layers, 5.0 Å apart. The moments within atomic spheres, whose radii are about 0.4 of each atom's shortest bond and so grow with it, are Gd ±7.20 μB. r²SCAN searched the magnetic orders from four collinear starts, and its best with opposed spins was then relaxed in r²SCAN0, as were parallel spins. In r²SCAN0 it lies 56 meV per Gd below them, give or take 100 on these k-meshes, which is too little to rank them. The order that can't be ranked against this one has a net moment. In r²SCAN itself, the best order with opposed spins lies 34 meV per Gd below parallel spins.", "r²SCAN had relaxed the crystal to 16.43 Å³ per atom.", "Band gap (r²SCAN0): none, so it is a metal."]}, "run_times": {"this_calculation": ["r²SCAN single point, 10 runs (spin-polarised): from 5 s (5 atoms, 392 k-points, light settings) to 10 s (5 atoms, 1,125 k-points) on 4 vCPUs (AMD EPYC), summing to 73 s.", "r²SCAN single point, 3 runs (10 atoms, spin-polarised): from 11 s (288 k-points, light settings) to 13 s (576 k-points) on 16 vCPUs, summing to 37 s.", "r²SCAN relaxation (5 atoms, 512 k-points, spin-polarised, 6 steps): 11 s on 4 vCPUs (AMD EPYC).", "r²SCAN relaxation (10 atoms, 576 k-points, spin-polarised, 4 steps): 19 s on 16 vCPUs (AMD EPYC).", "r²SCAN0 single point, 4 runs (spin-polarised): from 78 s (5 atoms, 6×6×6 k-mesh) to 5.5 min (10 atoms, 108 k-points) on 16 vCPUs, summing to 14 min.", "PBEsol+U single point, 4 runs (spin-polarised): from 3 s to 6 s (both of those: 5 atoms, 32 k-points) on 4 vCPUs (AMD EPYC), summing to 18 s.", "PBEsol+U search for the lowest filling of the orbitals, 2 runs (spin-polarised, light settings): 2 s (5 atoms, 32 k-points) and 3 s (10 atoms, 16 k-points) on 4 vCPUs (AMD EPYC).", "r²SCAN0 relaxation, 2 runs (spin-polarised, 5 steps): 4.7 min (5 atoms, 6×6×6 k-mesh) and 5.4 min (10 atoms, 108 k-points) on 16 vCPUs (AMD EPYC).", "Together these used 6.9 vCPU-hours."]}}